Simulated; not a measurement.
{"formula": "La2Au3Al", "space_group": "Pmm2", "property": "relaxed structure and formation energy", "method": {"name": "r²SCAN", "program": "our DFT code", "known_error": "On alloys and other crystals with few anions or none in our tests, it missed measured formation enthalpies by 0.05 eV per atom and volumes by 1.5% on average. Its competing phases and elements may have used one too. Put on one zero, their energies agreed within 0.13 meV per atom in nine of ten, but about one magnetic run in fifty ended in another state."}, "notes": ["A learned potential took the relaxation's first steps, and DFT finished it. No distortion of lower symmetry was looked for, except any that an order of spins or orbitals brings, so the crystal may be unstable against one.", "The values with spin–orbit coupling rest on a further run, with no atom moved. All the others leave it out. In our tests on six compounds, our DFT code and VASP differed by 0.01 eV per atom on average in the coupling's effect on the formation energy.", "The hull is built from a list of measured and predicted phases of these elements, in the same method. Most of those were relaxed by a learned potential and then loosely by DFT, which in a few left the potential's cell as it was.", "In our tests the cohesive energies of 22 transition metals missed by 0.4 eV per atom on average, and a compound carries its elements' errors in proportion.", "The states at the Fermi level are averaged over about 0.1 eV.", "A label such as La1 counts that element's sites, in the structure's order.", "The formation energy is relative to double hcp La, fcc Au and fcc Al.", "Our list of phases has no other structure of this formula, so none was compared."], "values": {"formation_energy_eV_per_atom": -0.866, "energy_above_hull_meV_per_atom": 8, "cohesive_energy_eV_per_atom": 4.49, "band_gap_eV": 0.0, "states_at_fermi_level_per_eV_per_atom": 0.64, "unenhanced_sommerfeld_coefficient_mJ_per_K2_per_mol_of_atoms": 1.51, "density_g_per_cm3": 10.26, "volume_Å3_per_atom": 24.17, "magnetic_order": "none", "formation_energy_with_spin_orbit_eV_per_atom": -0.892, "band_gap_with_spin_orbit_eV": 0.0, "states_at_fermi_level_with_spin_orbit_per_eV_per_atom": 0.63, "dimensions_of_bonding": 3, "is_polar": true, "nearest_neighbours_Å": {"Au–Al": 2.57, "Au–Au": 2.82, "La–Au": 3.19}, "neighbours": {"La1": "8 Au (4 at 3.19, 2 at 3.28 and 2 at 3.32 Å), 4 Al at 3.37 Å and 2 La at 3.83 Å", "La2": "10 Au (4 at 3.23, 4 at 3.40 and 2 at 3.43 Å), 2 Al at 3.34 Å and 2 La at 3.83 Å", "Au1": "3 Au (1 at 2.82 and 2 at 2.84 Å) and 6 La (4 at 3.23 and 2 at 3.32 Å)", "Au2": "2 Al at 2.57 Å, 1 Au at 2.82 Å and 6 La (2 at 3.28 and 4 at 3.40 Å)", "Au3": "1 Al at 2.61 Å, 2 Au at 2.84 Å and 6 La (4 at 3.19 and 2 at 3.43 Å)", "Al": "3 Au (2 at 2.57 and 1 at 2.61 Å) and 6 La (2 at 3.34 and 4 at 3.37 Å)"}, "shortest_distances_of_other_pairs_Å": {"Al–Al": 3.83}, "lowest_mixture_of_other_formulas": [{"formula": "La3Au4", "space_group": "R-3", "share_of_atoms": 0.583, "formation_energy_eV_per_atom": -0.904, "structure_is_by_analogy": true}, {"formula": "LaAu2Al2", "space_group": "P4/nmm", "share_of_atoms": 0.417, "formation_energy_eV_per_atom": -0.83, "structure_is_by_analogy": true}], "energy_above_that_mixture_meV_per_atom": 8}, "structure": {"cell": {"a": 3.825, "b": 4.624, "c": 8.198}, "sites": [["La", "1a", 0, 0, 0], ["La", "1b", 0, 0.5, 0.4784], ["Au", "1c", 0.5, 0, 0.331], ["Au", "1c", 0.5, 0, 0.6745], ["Au", "1d", 0.5, 0.5, 0.1308], ["Al", "1d", 0.5, 0.5, 0.8127]], "relaxed_in": "r²SCAN", "before_relaxation": {"source": "a calculated one from the Open Quantum Materials Database", "space_group": "Pmm2", "cell": {"a": 3.778, "b": 4.668, "c": 8.252}, "sites": [["La", "1a", 0, 0, 0], ["La", "1b", 0, 0.5, 0.4786], ["Au", "1c", 0.5, 0, 0.3311], ["Au", "1c", 0.5, 0, 0.6754], ["Au", "1d", 0.5, 0.5, 0.1313], ["Al", "1d", 0.5, 0.5, 0.8133]]}}, "notes_on_the_results": {"notes": ["The relaxed crystal is itself among the listed phases, one from OQMD.", "No lower state came from starting with parallel or opposed spins."]}, "run_times": {"relaxation_and_ground_state": ["The learned potential PET-MAD, first guess at the structure, which DFT may not use (6 atoms): 19 s on 4 vCPUs (AMD EPYC).", "Our DFT code, r²SCAN single point, 10 runs: from 13 s (6 atoms, 252 k-points, light settings) to 62 s (12 atoms, 128 k-points, spin-polarised, light settings) on 4 vCPUs (AMD EPYC), summing to 5.0 min.", "Our DFT code, r²SCAN single point, 2 runs (12 atoms, spin-polarised, light settings): 20 s (126 k-points) and 23 s (128 k-points) on 16 vCPUs (AMD EPYC).", "Our DFT code, r²SCAN relaxation (6 atoms, 252 k-points, 5 steps): 26 s on 4 vCPUs (AMD EPYC).", "Our DFT code, r²SCAN single point with band energies (6 atoms, 320 k-points, bands at 275 k-points): 15 s on 16 vCPUs (AMD EPYC).", "Our DFT code, r²SCAN single point with density of states (6 atoms, 120 k-points, 960-point k-mesh for the density of states): 29 s on 4 vCPUs (AMD EPYC).", "Our DFT code, r²SCAN+SOC single point with density of states (6 atoms, 120 k-points, 960-point k-mesh for the density of states): 30 s on 16 vCPUs (AMD EPYC).", "Together these used 48 vCPU-minutes."]}}